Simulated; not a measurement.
{"reaction": "[Zr(OH)₂(H₂O)₆]²⁺ + C₂H₆O₂ ⇌ [Zr(C₂H₅O₂)(OH)(H₂O)₅]²⁺ + 2 H₂O", "what": "Exchange of hydroxide, oxide or water for C₂H₆O₂, to give Zr(IV) with 1 × ethylene glycol, at a net charge of +2", "ligand": {"name": "ethylene glycol", "as_a_neutral_molecule": "C₂H₆O₂", "SMILES_without_its_movable_protons,_and_with_its_donors_numbered": "[O-:1]CC[O-:2]"}, "about": "An equilibrium in water at 25 °C and infinite dilution, of the sort that decides what wet etches, cleans and polishes dissolve and keep in solution. A complex here has one central atom, and is given in its lowest form found, with whatever number of bound waters that has. Ions and ligands are crossed to fill series, so many of these species would really precipitate, polymerise or react further, or form too slowly to be seen, and none of that is considered.", "series": ["Exchange of hydroxide, oxide or water for C₂H₆O₂, to give M(IV) with 1 × ethylene glycol, at a net charge of +2", "Exchange of hydroxide, oxide or water for L, with a charge of 0, to give Zr(IV) with 1 × L, at a net charge of +2", "Exchange of hydroxide, oxide or water for C₂H₆O₂, to give Zr(IV) with n × ethylene glycol, at a net charge of +2", "Exchange of hydroxide, oxide or water for C₂H₆O₂, to give Zr(IV) with 1 × ethylene glycol, at a net charge of q"], "method": {"solvent": "There are two models of the water, both inside a continuum. The fuller one gives each solute 12 explicit outer waters, beyond any that are bound to its centre. The other has no outer waters. The continuum has no hydrogen bonds, and hydrates small or highly charged ions too weakly, so without outer waters a reaction that neutralises charge is often too favourable by many powers of ten.", "structures": "The learned potential OrbMol-v2, with a cheap continuum and corrections from DFT, searched the number of bound waters, the donors, the protons' places, the shape and the conformation. The lowest forms were then relaxed in B3LYP-D4 by PySCF, in C-PCM water with SMD's radii, with def2-SVP on H to F, def2-TZVP on heavier atoms (less the main groups' f functions), and diffuse functions on N, chalcogens and halogens. They were ranked by their free energy in ωB97M-V, the main method, less 8 kJ/mol for each bound water, which is our estimate of its gain from outer waters. The lowest was given outer waters, as were any close second and any likely form with one or two more bound waters, which may last only among outer ones. The lowest of those was then taken, by that method and the potential's vibrations, or by DFT's own where those were in doubt. It's used in every method. The model with no outer waters uses the form from which that cluster was begun, which needn't be its own lowest. Except under its clusters, a species is described below as it is with no outer waters.", "outer_waters": "The learned potential searched about 250 arrangements of the outer waters on that form, and B3LYP-D4 relaxed the whole of the likeliest cluster in which the solute keeps its protons and ligands. Its vibrations are from one-sided differences of DFT's forces, less the potential's estimate of their anharmonic error. A solute X has the chemical potential of X(H₂O)₁₂, less that of (H₂O)₁₂ at a twelfth of the liquid's concentration. One minimum so stands for the liquid's many arrangements. Bound waters may come off as it relaxes, which leaves more than 12 outer ones, and those further ones are subtracted at water's own chemical potential. The solute's conformation isn't searched again among the waters, so it may keep an inner hydrogen bond that they would really open. A free ligand, or an ion with only water's ligands, usually has the mean of two or three independent searches. Any CCSD(T) value with outer waters is ωB97M-V's, plus what CCSD(T) changes in the reaction without them, in which each proton is for this counted as H₃O⁺ less H₂O. There is none if a species has another form among the waters.", "free_energies": "All methods share the terms for nuclear motion: a rigid rotor with B3LYP-D4's unscaled harmonic vibrations, from differences of its forces, with Grimme's free-rotor entropy for modes under about 100 cm⁻¹. Small imaginary wavenumbers, which waters' nearly free turns often give, count as real. The terms include the spin's multiplicity and the symmetry number, which for a complex and its clusters is that of its donors on the nearest ideal polyhedron, halved if it's chiral and its ligand isn't. A linear complex has the whole molecule's, if that is larger. Other forms, conformers and orbital degeneracy aren't counted. Solutes are at 1 mol/L, and water is the pure liquid.", "stand_ins": "So it searched again, with a closed-shell element standing in for the centre, for the outer waters of [Zr(OH)₂(H₂O)₆]²⁺, and for the outer waters of [Zr(C₂H₅O₂)(OH)(H₂O)₅]²⁺. DFT relaxed both results with the real element, and the second was taken if it was clearly lower or a new form.", "energies": "Final energies are single points by PySCF, in the def2-TZVPD basis with density fitting, in SMD's continuum of water at 25 °C, with SMD18's radii for Br and I and at least 2 Å for each metal. Elements past Kr have def2's scalar-relativistic core potentials, and there is no other relativity, no spin–orbit coupling and no counterpoise correction. The second continuum is C-PCM, with 1.2 times the van der Waals radii (1.32 Å for H, and at least 2.4 Å for metals) and no surface tensions. The values in a vacuum are on the same structures. There most ions with two or more negative charges don't bind their last electrons, which only the basis holds in. CCSD(T) is a composite estimate of its basis limit in a vacuum, with ωB97M-V's solvation energy added: Hartree–Fock in quadruple zeta, MP2's correlation extrapolated from triple and quadruple zeta (both by PySCF), and Psi4's DLPNO-CCSD(T) less its local MP2 in triple zeta, with its normal cut-offs, but for a tight one on pairs and looser ones on triples. The bases are jun-cc-pV(n+d)Z for H, B to F and Al to Cl, cc-pwCVnZ for the d block, and aug-cc-pwCVnZ less its highest diffuse shell for the heavier p block, with core potentials from Cu on. The d block's outer cores and the heavier p block's d shells are correlated, and other cores are frozen. On 14 small reactions of ours, the local approximation was 0.014 eV (0.6% of their mean size) from canonical CCSD(T) on average, and at most 0.04 eV (3%), and bound every complex a little too weakly. ", "water": "With outer waters, a water molecule's chemical potential is the step from (H₂O)₁₂ to (H₂O)₁₃, by the means of about 16 searches of each. Without them, it's that of one molecule in the continuum, at 55.34 mol/L.", "properties": "Charges, spins and Wiberg's bond orders are of ωB97M-V's orbitals in SMD, in intrinsic atomic orbitals that are built on the free atoms' Hartree–Fock orbitals. The frontier levels are that calculation's too, where the lowest empty one is often a diffuse state, and the dipole is about the centre of mass.", "tests": "Of 464 species that were searched again with twice the starts, 13 came out over 14 kJ/mol lower with outer waters, which is 2.5 powers of ten in a constant, and 13 as much higher. The largest fall was 25 kJ/mol. Of 925 searches of outer waters on ions that had several, 1 ended over 25 kJ/mol above their middle one, or the lower of two. Such a stray is left out, but wouldn't be noticed in a complex with a ligand, which nearly always has only one. In 189 reactions with no outer waters, ωB97M-V/def2-QZVPPD was 2.9 kJ/mol from the main method on average (4.2% of their free energies' mean size). In 189 reactions with no outer waters, ωB97M-V by Psi4 was 0.9 kJ/mol from the main method on average (1.3% of their free energies' mean size).", "runs": "The runs below include those on rival forms, whose warnings needn't apply to the forms that are used."}, "results": [{"model": "with 12 outer waters", "equation": "[Zr(OH)₂(H₂O)₆]²⁺ + C₂H₆O₂ ⇌ [Zr(C₂H₅O₂)(OH)(H₂O)₅]²⁺ + 2 H₂O", "known_error": "We found too few measured constants of this sort to check it. As a rough guide, this is the check of our binding constants. Against 553 binding constants that were measured, or follow from measured constants, ωB97M-V's values with 12 outer waters were 2.5 powers of ten off on average (50% of their mean size), with a mean error of +1.8.", "scatter": "Independent searches of one solute's outer waters scatter by about 6 kJ/mol, which here is a standard deviation of about 1.4 in the value.", "log₁₀ K of exchange": {"ωB97M-V": 0.9, "PBE0-D3(BJ)": 4.6, "r²SCAN-D4": 2.4, "CCSD(T)": 1.7}, "agreement": "The 4 methods agree in sign, and span 3.7. They share the structures and the model of the water, whose errors aren't in that spread."}, {"model": "with no outer waters", "equation": "[Zr(OH)₂(H₂O)₆]²⁺ + C₂H₆O₂ ⇌ [Zr(C₂H₅O₂)(OH)(H₂O)₅]²⁺ + 2 H₂O", "known_error": "We found too few measured constants of this sort to check it. As a rough guide, this is the check of our binding constants. Against 553 binding constants that were measured, or follow from measured constants, ωB97M-V's values with no outer waters were 9.3 powers of ten off on average (185% of their mean size), with a mean error of +9.3.", "log₁₀ K of exchange": {"ωB97M-V": 1.3, "PBE0-D3(BJ)": 3.0, "r²SCAN-D4": 1.9, "LC-ωPBE-D3(BJ)": 2.3, "CCSD(T)": 2.1}, "agreement": "The 5 methods agree in sign, and span 1.7, or 131% of ωB97M-V's value. They share the structures and the model of the water, whose errors aren't in that spread.", "in_another_continuum": {"ωB97M-V in C-PCM": 1.3}}], "free_energy's_parts_kJ_per_mol": {"ωB97M-V energy in a vacuum": -67.2, "ωB97M-V SMD solvation": 69.1, "B3LYP-D4 nuclear motion, with spin and symmetry": -9.4, "total with no outer waters": -7.4, "ωB97M-V change to the model with outer waters": 2.5, "total with 12 outer waters": -5.0}, "species": [{"species": "[Zr(OH)₂(H₂O)₆]²⁺", "spin": "singlet", "coordination_number": 8, "shape": "dodecahedral", "bonds_to_the_centre": [{"donor": "OH", "B3LYP-D4_lengths_Å": [1.996, 2.001], "ωB97M-V_bond_orders": [0.89, 0.87]}, {"donor": "H₂O", "B3LYP-D4_lengths_Å": [2.3, 2.323, 2.332, 2.338, 2.381, 2.392], "ωB97M-V_bond_orders": [0.33, 0.32, 0.32, 0.32, 0.28, 0.27]}], "ωB97M-V_charges_e": {"Zr": 1.77, "H₂O, on average": 0.18, "OH, on average": -0.44}, "most_positive_proton": {"on": "O", "ωB97M-V_charge_e": 0.444, "B3LYP-D4_bond_length_Å": 0.972}, "ωB97M-V_levels_eV": {"highest filled": -11.054, "lowest empty": 0.344}, "ωB97M-V_dipole_D": 14.17, "ωB97M-V_SMD_solvation_energy_kJ_per_mol": -979.8, "CCSD_T1_diagnostic": 0.0147, "B3LYP-D4_zero_point_energy_kJ_per_mol": 458.8, "symmetry_number": 1.0, "searched": {"relaxations by the learned potential": 264, "constitutions ranked by DFT": 17, "forms that DFT began to relax": 6}, "other_forms": [{"form": "[Zr(OH)₂(H₂O)₅]²⁺", "spin": "singlet", "shape": "pentagonal bipyramidal", "donors": {"H₂O": 5, "OH": 2}, "free_energy_above_it_with_no_outer_waters_kJ_per_mol": {"ωB97M-V": -6.2, "PBE0-D3(BJ)": -12.3, "r²SCAN-D4": -5.9, "LC-ωPBE-D3(BJ)": -12.0}}, {"form": "[Zr(OH)₂(H₂O)₄]²⁺", "spin": "singlet", "shape": "octahedral", "donors": {"H₂O": 4, "OH": 2}, "free_energy_above_it_with_no_outer_waters_kJ_per_mol": {"ωB97M-V": -8.0, "PBE0-D3(BJ)": -19.2, "r²SCAN-D4": -4.3, "LC-ωPBE-D3(BJ)": -20.5}}], "forms_compared_with_outer_waters": {"about": "Each is from its own search, and as DFT left it. Their free energies are by ωB97M-V and the learned potential's vibrations, and are unsure by about 10 kJ/mol. ", "forms": [{"form": "[Zr(OH)₂(H₂O)₆]²⁺", "spin": "singlet", "shape": "dodecahedral", "donors": {"H₂O": 6, "OH": 2}, "free_energy_kJ_per_mol": 0}, {"form": "[Zr(OH)₂(H₂O)₅]²⁺", "spin": "singlet", "shape": "capped trigonal prismatic", "donors": {"H₂O": 5, "OH": 2}, "free_energy_kJ_per_mol": 5}]}, "its_clusters_with_outer_waters": [{"hydrogen_bonds_given_to_the_outer_waters": 10, "hydrogen_bonds_taken_from_them": 3, "ωB97M-V_charge_on_them_e": 0.53, "B3LYP-D4_bonds_to_the_centre_Å": {"OH": [2.053, 2.084], "H₂O": [2.242, 2.257, 2.299, 2.326, 2.329, 2.366]}, "ωB97M-V_chemical_potential_less_that_with_no_outer_waters_kJ_per_mol": -45.2}, {"hydrogen_bonds_given_to_the_outer_waters": 12, "hydrogen_bonds_taken_from_them": 3, "ωB97M-V_charge_on_them_e": 0.61, "B3LYP-D4_bonds_to_the_centre_Å": {"OH": [2.061, 2.082], "H₂O": [2.25, 2.255, 2.301, 2.322, 2.337, 2.343]}, "ωB97M-V_chemical_potential_less_that_with_no_outer_waters_kJ_per_mol": -49.7}]}, {"species": "C₂H₆O₂", "spin": "singlet", "the_ligands'_movable_protons_are_on": {"alcohol O": 2}, "most_positive_proton": {"on": "O", "ωB97M-V_charge_e": 0.4, "B3LYP-D4_bond_length_Å": 0.97}, "ωB97M-V_most_negative_donor's_charge_e": -0.66, "ωB97M-V_levels_eV": {"highest filled": -10.149, "lowest empty": 1.141}, "ωB97M-V_dipole_D": 3.26, "ωB97M-V_SMD_solvation_energy_kJ_per_mol": -40.4, "CCSD_T1_diagnostic": 0.0103, "B3LYP-D4_zero_point_energy_kJ_per_mol": 222.2, "symmetry_number": 1, "searched": {"relaxations by the learned potential": 132, "constitutions ranked by DFT": 1, "forms that DFT began to relax": 4}, "its_clusters_with_outer_waters": [{"hydrogen_bonds_given_to_the_outer_waters": 2, "hydrogen_bonds_taken_from_them": 3, "ωB97M-V_charge_on_them_e": -0.06, "ωB97M-V_chemical_potential_less_that_with_no_outer_waters_kJ_per_mol": 10.6}, {"hydrogen_bonds_given_to_the_outer_waters": 2, "hydrogen_bonds_taken_from_them": 3, "ωB97M-V_charge_on_them_e": -0.03, "ωB97M-V_chemical_potential_less_that_with_no_outer_waters_kJ_per_mol": 19.2}, {"hydrogen_bonds_given_to_the_outer_waters": 2, "hydrogen_bonds_taken_from_them": 3, "ωB97M-V_charge_on_them_e": -0.04, "ωB97M-V_chemical_potential_less_that_with_no_outer_waters_kJ_per_mol": 11.1}]}, {"species": "[Zr(C₂H₅O₂)(OH)(H₂O)₅]²⁺", "spin": "singlet", "coordination_number": 7, "shape": "distorted capped octahedral", "opposite_each_other": ["H₂O and H₂O", "H₂O and OH", "H₂O and alcohol O of C₂H₅O₂"], "bonds_to_the_centre": [{"donor": "alcohol O of C₂H₅O₂", "B3LYP-D4_lengths_Å": [1.934], "ωB97M-V_bond_orders": [1.03]}, {"donor": "OH", "B3LYP-D4_lengths_Å": [1.99], "ωB97M-V_bond_orders": [0.9]}, {"donor": "H₂O", "B3LYP-D4_lengths_Å": [2.307, 2.309, 2.309, 2.343, 2.464], "ωB97M-V_bond_orders": [0.34, 0.36, 0.32, 0.33, 0.26]}], "ωB97M-V_charges_e": {"Zr": 1.78, "C₂H₅O₂": -0.2, "H₂O, on average": 0.17, "OH": -0.43}, "the_ligands'_movable_protons_are_on": {"alcohol O": 1}, "most_positive_proton": {"on": "O", "ωB97M-V_charge_e": 0.446, "B3LYP-D4_bond_length_Å": 0.972}, "ωB97M-V_levels_eV": {"highest filled": -10.599, "lowest empty": 0.409}, "ωB97M-V_dipole_D": 10.14, "ωB97M-V_SMD_solvation_energy_kJ_per_mol": -889.5, "CCSD_T1_diagnostic": 0.0149, "B3LYP-D4_zero_point_energy_kJ_per_mol": 561.0, "symmetry_number": 0.5, "searched": {"relaxations by the learned potential": 176, "constitutions ranked by DFT": 26, "forms that DFT began to relax": 9}, "other_forms": [{"form": "[Zr(C₂H₅O₂)(OH)(H₂O)₆]²⁺", "spin": "singlet", "shape": "dodecahedral", "donors": {"alcohol O of C₂H₅O₂": 1, "H₂O": 6, "OH": 1}, "the_ligands'_movable_protons_are_on": {"alcohol O": 1}, "free_energy_above_it_with_no_outer_waters_kJ_per_mol": {"ωB97M-V": 8.4, "PBE0-D3(BJ)": 14.7, "r²SCAN-D4": 9.2, "LC-ωPBE-D3(BJ)": 13.6}}, {"form": "[Zr(C₂H₅O₂)(OH)(H₂O)₄]²⁺", "spin": "singlet", "shape": "octahedral", "donors": {"alcohol O of C₂H₅O₂": 1, "H₂O": 4, "OH": 1}, "the_ligands'_movable_protons_are_on": {"alcohol O": 1}, "free_energy_above_it_with_no_outer_waters_kJ_per_mol": {"ωB97M-V": -1.6, "PBE0-D3(BJ)": -6.9, "r²SCAN-D4": 0.9, "LC-ωPBE-D3(BJ)": -8.1}}, {"form": "[Zr(C₂H₆O₂)(OH)₂(H₂O)₄]²⁺", "spin": "singlet", "shape": "pentagonal bipyramidal", "donors": {"alcohol OH of C₂H₆O₂": 1, "OH": 2, "H₂O": 4}, "the_ligands'_movable_protons_are_on": {"alcohol O, bound to the centre": 1, "alcohol O": 1}, "free_energy_above_it_with_no_outer_waters_kJ_per_mol": {"ωB97M-V": 11.1, "PBE0-D3(BJ)": 13.3, "r²SCAN-D4": 14.1, "LC-ωPBE-D3(BJ)": 10.7}}], "B3LYP-D4_harmonic_wavenumbers_cm⁻¹": "18 62 83 97 112 125 131 142 160 166 180 189 192 196 205 213 223 244 251 256 261 265 279 308 342 357 367 379 394 424 440 494 519 560 580 622 636 651 686 733 785 874 898 997 1051 1109 1123 1191 1255 1301 1378 1429 1449 1459 1568 1576 1580 1606 1633 3027 3044 3084 3111 3315 3513 3737 3740 3744 3788 3792 3797 3817 3819 3823 3842", "B3LYP-D4_atoms_Å": "Zr 0.000 0.000 0.000; O -1.074 -3.150 1.663; C -1.965 -3.376 0.552; C -2.533 -2.051 0.081; O -1.519 -1.152 -0.326; H -1.410 -3.871 -0.263; H -2.795 -4.028 0.865; H -3.208 -2.248 -0.768; H -3.122 -1.588 0.891; O 1.063 -1.978 0.539; O -0.800 1.505 -1.607; O -1.000 1.834 0.979; O -0.644 -0.486 2.328; O 1.773 0.904 1.171; O 1.267 -0.132 -1.529; H -0.979 -3.964 2.182; H 1.880 -1.911 1.059; H 0.444 -2.573 1.037; H -0.610 1.239 -2.523; H -1.738 1.758 -1.581; H -1.054 1.847 1.950; H -0.770 2.735 0.695; H 0.060 -0.368 2.985; H -0.888 -1.439 2.365; H 1.721 1.077 2.126; H 2.671 0.578 0.994; H 1.898 -0.844 -1.719", "forms_compared_with_outer_waters": {"about": "Each is from its own search, and as DFT left it. Their free energies are by ωB97M-V and the learned potential's vibrations, and are unsure by about 10 kJ/mol. ", "forms": [{"form": "[Zr(C₂H₅O₂)(OH)(H₂O)₅]²⁺", "spin": "singlet", "shape": "capped octahedral", "donors": {"alcohol O of C₂H₅O₂": 1, "H₂O": 5, "OH": 1}, "the_ligands'_movable_protons_are_on": {"alcohol O": 1}, "free_energy_kJ_per_mol": 0}, {"form": "[Zr(C₂H₅O₂)(OH)(H₂O)₆]²⁺", "spin": "singlet", "shape": "square antiprismatic", "donors": {"alcohol O of C₂H₅O₂": 1, "H₂O": 6, "OH": 1}, "the_ligands'_movable_protons_are_on": {"alcohol O": 1}, "free_energy_kJ_per_mol": 30}]}, "its_clusters_with_outer_waters": [{"hydrogen_bonds_given_to_the_outer_waters": 9, "hydrogen_bonds_taken_from_them": 4, "ωB97M-V_charge_on_them_e": 0.47, "B3LYP-D4_bonds_to_the_centre_Å": {"alcohol O of C₂H₅O₂": [1.987], "OH": [2.043], "H₂O": [2.198, 2.271, 2.274, 2.309, 2.313]}, "ωB97M-V_chemical_potential_less_that_with_no_outer_waters_kJ_per_mol": -49.4}], "the_first_cluster's_B3LYP-D4_atoms_Å": "Zr 0.000 0.000 0.000; O -0.900 -3.270 1.521; C -1.661 -3.620 0.356; C -2.212 -2.356 -0.279; O -1.187 -1.456 -0.648; H -1.015 -4.158 -0.358; H -2.501 -4.276 0.636; H -2.789 -2.642 -1.175; H -2.905 -1.860 0.423; O 1.202 -1.820 0.756; O -0.677 1.034 -1.910; O -1.228 1.737 0.552; O -1.006 -0.581 2.000; O 1.360 1.086 1.458; O 1.679 0.200 -1.147; H -0.767 -4.065 2.099; H 1.810 -1.684 1.534; H 0.540 -2.501 1.059; H -0.472 0.545 -2.773; H -1.620 1.260 -1.941; H -1.421 1.910 1.516; H -0.907 2.611 0.165; H -0.503 -0.330 2.813; H -1.115 -1.560 2.053; H 1.160 0.982 2.417; H 2.335 0.915 1.368; H 2.511 -0.178 -0.819; O 4.519 -0.944 -0.901; H 4.718 -0.486 -1.732; H 3.945 -1.709 -1.149; O -0.088 -0.268 -4.117; H 0.851 0.016 -4.207; H -0.012 -1.184 -3.751; O 0.763 0.119 3.923; H 1.518 -0.508 3.840; H 0.739 0.429 4.840; O 2.168 2.938 -1.263; H 2.856 3.126 -0.607; H 2.030 1.961 -1.212; O 2.786 -1.428 2.913; H 3.327 -2.166 3.231; H 3.409 -0.780 2.502; O -1.769 2.313 3.108; H -1.045 2.829 3.497; H -1.802 1.502 3.640; O 2.625 -2.889 -1.372; H 2.883 -3.805 -1.191; H 2.119 -2.596 -0.577; O 3.988 0.456 1.371; H 4.262 -0.001 0.536; H 4.679 1.103 1.576; O -0.580 -5.449 3.079; H 0.302 -5.848 3.011; H -0.687 -5.254 4.024; O -0.255 3.947 -0.504; H 0.653 3.644 -0.766; H -0.114 4.646 0.153; O 2.561 0.450 -3.745; H 2.274 0.352 -2.804; H 3.124 -0.321 -3.916; O 0.132 -2.678 -2.798; H -0.341 -2.285 -2.029; H 1.043 -2.804 -2.460"}], "run_times": ["a search by a learned potential (OrbMol-v2, with a cheap continuum), with single points by B3LYP-D4 in C-PCM water in PySCF, 3 runs (3 to 26 atoms): 18 to 331 s each on 8 vCPUs (AMD EPYC).", "relaxation of the likeliest forms by B3LYP-D4 in C-PCM water, in PySCF, 3 runs (20 to 30 atoms): 245 to 914 s each on 8 vCPUs (AMD EPYC, Intel Xeon).", "a search by a learned potential (OrbMol-v2, with a cheap continuum), with single points and forces by B3LYP-D4 in C-PCM water in PySCF, 2 runs (26 to 33 atoms): 395 to 1,215 s each on 8 vCPUs (AMD EPYC).", "relaxation of the likeliest forms by B3LYP-D4 in C-PCM water, in PySCF, 2 runs (3 to 10 atoms): 17 to 72 s each on 4 vCPUs (AMD EPYC).", "vibrations by B3LYP-D4 in C-PCM water, in PySCF, 2 runs (3 to 10 atoms): 5 to 59 s each on 4 vCPUs (AMD EPYC).", "def2-TZVPD single points in PySCF, in four functionals in SMD water, and in ωB97M-V also in C-PCM and a vacuum, 12 runs (3 to 27 atoms): 11 to 1,439 s each on 4 vCPUs (AMD EPYC, Intel Xeon).", "vibrations by B3LYP-D4 in C-PCM water, in PySCF, 8 runs (17 to 30 atoms): 236 to 1,466 s each on 16 vCPUs (AMD EPYC, Intel Xeon).", "a search of outer waters by a learned potential (OrbMol-v2, with a cheap continuum), 9 runs (46 to 66 atoms): 451 to 1,175 s each on 32 vCPUs (AMD EPYC, Intel Xeon).", "relaxation with outer waters by B3LYP-D4 in C-PCM water, in PySCF, 13 runs (46 to 63 atoms): 384 to 1,920 s each on 16 vCPUs (AMD EPYC, Intel Xeon).", "a search of outer waters by a learned potential (OrbMol-v2, with a cheap continuum), with a closed-shell stand-in for the centre, 6 runs (56 to 66 atoms): 1,024 to 2,017 s each on 32 vCPUs (AMD EPYC, Intel Xeon).", "def2-TZVPD single points in PySCF, in three functionals in SMD water, 4 runs (59 to 66 atoms): 894 to 1,376 s each on 32 vCPUs (AMD EPYC).", "def2-TZVPD single points in PySCF, in three functionals in SMD water, 5 runs (46 to 56 atoms): 429 to 1,164 s each on 16 vCPUs (AMD EPYC, Intel Xeon).", "vibrations with outer waters by B3LYP-D4 in C-PCM water, in PySCF, 12 runs (46 to 63 atoms): 1,143 to 2,874 s each on 32 vCPUs (AMD EPYC, Intel Xeon).", "def2-TZVPD single points in PySCF, in four functionals in SMD water, and in ωB97M-V also in C-PCM and a vacuum (30 atoms): 1,075 s on 8 vCPUs (Intel Xeon).", "relaxation with outer waters by B3LYP-D4 in C-PCM water, in PySCF, 2 runs (66 atoms): 768 to 795 s each on 32 vCPUs (AMD EPYC)."]}